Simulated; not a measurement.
{"formula": "BaMg9Rh2", "space_group": "I4_1/amd", "property": "plasma frequency and Fermi velocity", "method": {"name": "r²SCAN", "program": "The DFT code and BoltzTraP2 26.3.1", "known_error": "In our tests on 28 metals, its plasma frequencies missed the measured ones by 13% in the median and were mostly too high, most of all in the magnets Fe and FeSn, at 1.7 and 2.6 times the measured."}, "notes": ["BoltzTraP2 interpolated the bands from 1881 irreducible k-points. The sums over the Fermi surface are at 300 K, without spin–orbit coupling. The plasma frequency is Drude's, unscreened. All electrons are taken to have one mean free path λ, which isn't calculated. Correlations that make electrons heavier are left out."], "structure": {"origin_choice": 2, "cell": {"a": 11.717, "c": 7.789}, "sites": [["Ba", "4a", 0, 0.75, 0.125], ["Mg", "4b", 0, 0.25, 0.375], ["Mg", "32i", 0.1237, 0.0519, 0.2032], ["Rh", "8d", 0, 0, 0.5]], "relaxed_in": "r²SCAN", "starting_structure": "a calculated one from the Alexandria database"}, "values": {"plasma_frequency_eV": 3.06, "rms_fermi_velocity_1e5_m_per_s": 4.07, "resistivity_times_mean_free_path_1e-16_ohm_m2": 23.0, "lowest_plasma_frequency_eV": 2.96, "highest_plasma_frequency_eV": 3.24, "resistivity_times_mean_free_path_along_best_axis_1e-16_ohm_m2": 21.1, "resistivity_times_mean_free_path_along_worst_axis_1e-16_ohm_m2": 24.1}, "ground_state": {"method": "r²SCAN", "program": "dft", "energy_above_hull_meV_per_atom": 14, "magnetic_order": "none"}, "notes_on_the_results": {"notes": ["The plasma frequency is 2.96 eV in the ab plane and 3.24 along c, with a root mean square of 3.06. On their own k-mesh, these sums have 0.48 states per eV and atom at the Fermi level.", "The resistivity times λ is 24.1 × 10⁻¹⁶ Ω m² in the ab plane and 21.1 along c, with a harmonic mean of 23.0."]}, "run_times": {"this_property": ["r²SCAN single point with band energies, 12 runs (24 atoms, 96 k-points): from 12 s (bands at 51 k-points) to 1.9 min (bands at 320 k-points) on 16 vCPUs, summing to 12 min.", "BoltzTraP2, band interpolation and Boltzmann transport, 6 runs (24 atoms, 9 bands): from 2 s (26 irreducible k-points) to 27 s (1,881 irreducible k-points) on 4 vCPUs (Intel Xeon), summing to 44 s.", "Together these used 3.2 vCPU-hours."]}}